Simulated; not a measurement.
{"formula": "Li6MgBr2Cl6", "space_group": "Fm-3m", "property": "refractive index and optical absorption", "method": {"name": "r²SCAN by independent particles, moved to HSE06's gap, without excitons, local fields, phonons or spin–orbit coupling", "program": "dft", "known_error": "In our tests on 54 crystals with direct gaps over 1.2 eV, it missed the refractive index measured below the gap by 3% on average, while Abbe numbers were about a quarter too high, and absorption near the edge was often only half the measured."}, "notes": ["The onsets rest on HSE06's gap, which is too narrow in such halides, and leave out excitons, which lower a real edge and so take back part of that error. In our tests on five, that gap lay from 1.5 eV under the measured edge of absorption to 0.3 above it.", "The remaining notes are on the crystal's structure and ground state.", "The gap of a halide in r²SCAN is typically 25 to 35% too narrow, by our tests."], "caution": "Some of these results are doubtful; see the notes after them.", "structure": {"cell": {"a": 10.496}, "sites": [["Li", "24d", 0, 0.25, 0.25], ["Mg", "4a", 0, 0, 0], ["Br", "8c", 0.25, 0.25, 0.25], ["Cl", "24e", 0.2387, 0, 0]], "relaxed_in": "r²SCAN", "starting_structure": "a calculated one, made by putting other elements into a structure from the Materials Project or the Crystallography Open Database and relaxing it with the learned potential PET-OMat"}, "values": {"refractive_index_at_long_wavelengths": 1.72, "electronic_permittivity": 2.97, "refractive_index_at_589_nm": 1.75, "abbe_number": 48, "onset_of_direct_absorption_at_1_per_μm_eV": 7.1, "onset_above_band_gap_eV": 0.02, "onset_of_direct_absorption_at_10_per_μm_eV": 7.89, "direct_absorption_at_589_nm_per_μm": 0, "efficiency_of_an_ideal_solar_cell_0.5_μm_thick_by_direct_absorption_percent": 0.0}, "ground_state": {"method": "r²SCAN", "program": "dft", "energy_above_hull_meV_per_atom": 12, "magnetic_order": "none"}, "notes_on_the_results": {"notes": ["Every transition is moved up by 0.49 eV, which makes the least direct gap 7.09 eV, as in HSE06. That is also its band gap, to within 0.02 eV.", "The transition across r²SCAN's least direct gap, at Γ, is allowed: its Kane energy 2|p|²/m is 10.06 eV, as a mean over polarisations. That is summed over the 3 transitions within about 0.03 eV of the lowest.", "Up to 14 eV, the mean ε₂, smoothed by 0.1 eV, has peaks of 7.5 at 9.9 eV and 6.8 at 11.2 eV.", "Spin–orbit coupling, which is left out, narrows the band gap by 0.08 eV, and may move the onsets by as much."]}, "run_times": {"this_property": ["HSE06 single point with band energies (15 atoms, 16 k-points, bands at 3 k-points): 15 s on 16 vCPUs (Intel Xeon).", "r²SCAN single point with independent-particle optics (15 atoms, 4×4×4 k-mesh, 107 bands, k·p interpolation between the k-points): 41 s on 4 vCPUs (Intel Xeon).", "r²SCAN single point with independent-particle optics (15 atoms, 4×4×4 k-mesh, 1 k-point for the optics, 41 empty bands): 17 s on 4 vCPUs (Intel Xeon).", "Together these used 7.9 vCPU-minutes."]}}